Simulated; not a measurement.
{"material": "Rh(001) on ScPO₄(100) (zircon structure)", "family": "metal films on oxides and halides", "design": {"metal": "Rh(001)", "substrate": "ScPO4(100)"}, "interface": "Rh(001) on ScPO₄(100) (zircon structure)", "metal_structure": "fcc", "model": "A clean film on a clean face, at 0 K. It is strained to a common cell with at least six of its atoms to a layer, and never to a smaller one or a multiple of that, even where the two lattices match, so it usually meets the face at many different sites. The work of adhesion is the work to part them, or twice the metal's surface energy if that is less. The contact angle follows from it by the Young–Dupré equation.", "method": "r²SCAN+rVV10 with PAW at 450 eV, in the DFT code. The learned potential PET-MAD searched for the face's reconstruction and the film's placing, and DFT relaxed the lowest that it found, with the ceramic's lower half held and the film's outer layers rigid. There is no dipole correction. Each material's crystal and surface energy, and an insulator's band edges, were calculated once beforehand, and aren't among this design's timed runs.", "check_against_measurements": {"summary": "The work of adhesion was compared with published wetting, mostly read at second hand (Harding 1970, Ogino 1973, Li 1992, Gladkikh 2015, and others). Nearly all is of liquid drops, whose works were divided by 0.78, the median ratio of the liquids' measured tensions to the calculated surface energies. On 46 pairs, changes were 0.73 J/m² off, against 0.84 for predicting none, but changes of substrate alone were no better than predicting none, and Fe, Co and Ni on silica came out about 1 J/m² too low. So the least change is supported only for a change of metal. A single contact angle, fitted to all pairs, does better, at 0.60. Pairs that reacted in the laboratory were left out, though some are allowed here, such as Ti on MgO. The angle was not scored, and the height and the barrier are unchecked. Three pairs that were found later, on Y₂O₃ and BaTiO₃, were missed by 0.4 to 0.6 J/m², and leave those figures nearly as they are. Only 16 of the listed crystals were compared, so the rest are unchecked, as are films of Sb, Bi and compounds.", "properties": {"work of adhesion": {"bar": "missed, with an error in a change of 0.73 J/m² where at most 0.45 was allowed, and 73% of signs right where 80% were needed", "least_change_taken_as_resolved": "0.8 J/m²"}}, "failed": {"a work of adhesion's change between two substrates": "an error in a change of 0.68 J/m², against a bar of 0.45 and 0.60 for predicting no change"}}, "work_of_adhesion_J_per_m2": 0.92, "work_to_part_J_per_m2": 0.92, "work_to_part_before_sides_relax_J_per_m2": 1.09, "work_to_part_by_PET_MAD_J_per_m2": 0.42, "contact_angle_degrees": 135, "metal_surface_energy_J_per_m2": 3.08, "ceramic_surface_energy_mean_of_both_faces_J_per_m2": 0.94, "first_layer_above_highest_ceramic_atom_angstrom": 1.96, "first_layer_to_nearest_ceramic_atom": {"Rh–O": {"least_angstrom": 2.08, "mean_angstrom": 2.75}, "Rh–Sc": {"least_angstrom": 3.38, "mean_angstrom": 3.58}, "Rh–P": {"least_angstrom": 3.42, "mean_angstrom": 3.6}}, "in_the_top_angstrom_of_a_cell_of_the_bare_face": "2 O", "area_angstrom2": 114.0, "film_principal_strains": [0.0491, -0.0533], "angle_as_laid_between_film_shortest_in_plane_bond_and_face_shortest_repeat_degrees": 18.0, "k_mesh": [3, 2, 1], "electron_barrier_with_HSE06_edges_eV": 2.47, "ceramic_HSE06_gap_on_its_mesh_eV": 6.75, "barrier_range_over_the_middle_atoms_eV": 0.16, "barrier_definition": "The bulk's HSE06 conduction edge, lined up on the electrostatic potential at the slab's middle atoms, less the slab's r²SCAN+rVV10 Fermi level. The range is the span of those atoms' line-ups. That span is between single sites of a thin, relaxed slab, and isn't the mean's error. In 173 test designs the innermost atoms alone moved the mean by at most about 0.25 eV.", "bulk_HSE06_and_r2SCAN_edges_seconds_on_16_CPUs": 99, "crystals": ["ScPO₄ is indexed in I41/amd, with a = 6.565 Å, c = 5.790 Å, as DFT relaxed it. It started from the Crystallography Open Database's entry 9001949, which PET-MAD relaxed first."], "structure_relaxed_by_PET_MAD": {"cell_angstrom": [[5.79, 6.565, 0.0], [-11.579, 6.565, 0.0], [0.0, 0.0, 27.68]], "elements": ["O", "O", "O", "O", "O", "O", "Sc", "Sc", "Sc", "Sc", "Sc", "Sc", "P", "P", "P", "O", "O", "O", "P", "P", "P", "O", "O", "O", "O", "O", "O", "O", "O", "O", "O", "O", "O", "O", "O", "O", "O", "O", "O", "O", "O", "O", "Sc", "Sc", "Sc", "Sc", "Sc", "Sc", "P", "P", "P", "P", "P", "P", "O", "O", "O", "O", "O", "O", "O", "O", "O", "O", "O", "O", "O", "O", "O", "O", "O", "O", "O", "O", "O", "O", "O", "O", "Sc", "Sc", "Sc", "Sc", "Sc", "Sc", "P", "P", "P", "P", "P", "P", "O", "O", "O", "O", "O", "O", "O", "O", "O", "O", "O", "O", "O", "O", "O", "O", "O", "O", "Rh", "Rh", "Rh", "Rh", "Rh", "Rh", "Rh", "Rh", "Rh", "Rh", "Rh", "Rh", "Rh", "Rh", "Rh", "Rh", "Rh", "Rh", "Rh", "Rh", "Rh", "Rh", "Rh", "Rh", "Rh", "Rh", "Rh", "Rh", "Rh", "Rh", "Rh", "Rh", "Rh", "Rh", "Rh", "Rh", "Rh", "Rh", "Rh", "Rh", "Rh", "Rh", "Rh", "Rh", "Rh", "Rh", "Rh", "Rh", "Rh", "Rh", "Rh", "Rh", "Rh", "Rh", "Rh", "Rh", "Rh", "Rh", "Rh", "Rh", "Rh", "Rh", "Rh", "Rh"], "positions_angstrom": [[-1.841, 6.566, 5.501], [-7.631, 6.566, 5.501], [3.948, 6.566, 5.501], [-2.501, 9.847, 5.5], [-8.291, 9.847, 5.5], [-2.501, 3.282, 5.5], [-4.249, 9.849, 6.745], [1.54, 3.284, 6.745], [-4.249, 3.284, 6.745], [-5.882, 6.565, 6.744], [5.697, 6.565, 6.744], [-0.093, 6.565, 6.744], [-2.889, 6.565, 6.591], [-8.678, 6.565, 6.591], [2.901, 6.565, 6.591], [-3.914, 11.962, 6.571], [1.876, 5.397, 6.571], [-3.914, 5.397, 6.571], [-1.454, 9.848, 6.59], [-7.244, 9.848, 6.59], [-1.454, 3.283, 6.59], [-3.911, 7.734, 6.576], [-9.701, 7.734, 6.576], [1.878, 7.734, 6.576], [-0.43, 8.68, 6.573], [-6.219, 8.68, 6.573], [-0.43, 2.115, 6.573], [-6.22, 4.452, 6.573], [-6.22, 11.017, 6.573], [-0.43, 4.452, 6.573], [-1.984, 6.563, 7.872], [-7.774, 6.563, 7.872], [3.805, 6.563, 7.872], [-2.358, 9.849, 7.872], [-8.148, 9.849, 7.872], [-2.358, 3.284, 7.872], [-5.323, 6.564, 8.785], [-11.112, 6.564, 8.785], [0.467, 6.564, 8.785], [-4.81, 9.848, 8.785], [0.98, 3.283, 8.785], [-4.81, 3.283, 8.785], [-1.448, 6.565, 9.972], [-7.237, 6.565, 9.972], [4.342, 6.565, 9.972], [-2.895, 9.848, 9.972], [2.895, 3.282, 9.972], [-2.895, 3.282, 9.972], [-5.79, 9.848, 9.972], [-0.0, 3.282, 9.972], [-5.79, 3.282, 9.972], [-4.342, 6.565, 9.972], [-10.132, 6.565, 9.972], [1.447, 6.565, 9.972], [-6.765, 4.47, 9.972], [-6.765, 11.035, 9.972], [-0.975, 4.47, 9.972], [-9.157, 5.378, 9.972], [2.422, 5.378, 9.972], [-3.367, 5.378, 9.972], [-0.975, 8.66, 9.972], [-6.765, 8.66, 9.972], [-0.975, 2.095, 9.972], [-3.367, 7.752, 9.972], [-9.157, 7.752, 9.972], [2.422, 7.752, 9.972], [-4.827, 9.847, 11.182], [0.973, 3.281, 11.176], [-4.824, 3.28, 11.183], [-5.31, 6.568, 11.182], [-11.102, 6.57, 11.178], [0.485, 6.565, 11.183], [-2.386, 9.832, 12.082], [-8.184, 9.836, 12.111], [-2.391, 3.272, 12.086], [-1.959, 6.581, 12.077], [-7.74, 6.579, 12.104], [3.834, 6.567, 12.105], [-4.329, 9.84, 13.233], [1.479, 3.288, 13.242], [-4.315, 3.294, 13.268], [-5.817, 6.551, 13.285], [5.764, 6.563, 13.241], [-0.014, 6.569, 13.236], [-2.903, 6.565, 13.288], [-8.697, 6.543, 13.308], [2.905, 6.583, 13.334], [-1.449, 9.838, 13.302], [-7.25, 9.84, 13.339], [-1.43, 3.3, 13.287], [-3.902, 7.74, 13.339], [-9.682, 7.732, 13.357], [1.903, 7.758, 13.357], [-0.447, 8.666, 13.351], [-6.254, 8.659, 13.368], [-0.44, 2.117, 13.33], [-3.913, 11.94, 13.294], [1.912, 5.401, 13.368], [-3.9, 5.389, 13.309], [-6.244, 4.451, 13.328], [-6.253, 11.018, 13.354], [-0.429, 4.472, 13.285], [-1.857, 6.551, 14.41], [-7.68, 6.485, 14.456], [3.945, 6.604, 14.46], [-2.5, 9.839, 14.418], [-8.277, 9.86, 14.476], [-2.455, 3.341, 14.428], [6.791, 12.186, 16.501], [5.735, 9.764, 16.488], [4.638, 7.284, 16.476], [9.301, 11.346, 16.534], [4.266, 13.014, 16.482], [3.14, 10.521, 16.478], [2.034, 8.054, 16.533], [1.643, 13.775, 16.483], [0.612, 11.349, 16.481], [-0.414, 8.919, 16.514], [-0.793, 14.666, 16.539], [-1.906, 12.194, 16.491], [2.75, 16.248, 16.468], [8.194, 8.86, 16.517], [-4.467, 12.966, 16.485], [0.248, 17.103, 16.495], [8.581, 12.979, 18.37], [7.484, 10.524, 18.385], [6.397, 8.066, 18.303], [5.328, 5.616, 18.374], [6.029, 13.808, 18.367], [4.951, 11.362, 18.354], [3.875, 8.886, 18.366], [3.521, 14.641, 18.359], [2.434, 12.151, 18.332], [1.342, 9.71, 18.378], [1.022, 15.477, 18.34], [-0.087, 13.011, 18.383], [-1.186, 10.568, 18.34], [-1.544, 16.286, 18.388], [-2.634, 13.823, 18.384], [-3.705, 11.359, 18.356], [6.772, 12.176, 20.286], [5.687, 9.714, 20.286], [4.601, 7.252, 20.286], [9.305, 11.355, 20.286], [4.239, 12.997, 20.286], [3.154, 10.535, 20.286], [2.068, 8.073, 20.286], [1.706, 13.817, 20.286], [0.621, 11.355, 20.286], [-0.465, 8.894, 20.286], [-0.827, 14.638, 20.286], [-1.912, 12.176, 20.286], [2.792, 16.279, 20.286], [8.22, 8.894, 20.286], [-4.445, 12.997, 20.286], [0.259, 17.1, 20.286], [8.581, 12.997, 22.18], [7.496, 10.535, 22.18], [6.41, 8.073, 22.18], [5.325, 5.611, 22.18], [6.048, 13.817, 22.18], [4.963, 11.355, 22.18], [3.877, 8.894, 22.18], [3.515, 14.638, 22.18], [2.43, 12.176, 22.18], [1.344, 9.714, 22.18], [0.982, 15.459, 22.18], [-0.103, 12.997, 22.18], [-1.189, 10.535, 22.18], [-1.551, 16.279, 22.18], [-2.636, 13.817, 22.18], [-3.722, 11.355, 22.18]]}, "structure_relaxed_by_DFT": {"cell_angstrom": [[5.79, 6.565, 0.0], [-11.579, 6.565, 0.0], [0.0, 0.0, 27.68]], "elements": ["O", "O", "O", "O", "O", "O", "Sc", "Sc", "Sc", "Sc", "Sc", "Sc", "P", "P", "P", "O", "O", "O", "P", "P", "P", "O", "O", "O", "O", "O", "O", "O", "O", "O", "O", "O", "O", "O", "O", "O", "O", "O", "O", "O", "O", "O", "Sc", "Sc", "Sc", "Sc", "Sc", "Sc", "P", "P", "P", "P", "P", "P", "O", "O", "O", "O", "O", "O", "O", "O", "O", "O", "O", "O", "O", "O", "O", "O", "O", "O", "O", "O", "O", "O", "O", "O", "Sc", "Sc", "Sc", "Sc", "Sc", "Sc", "P", "P", "P", "P", "P", "P", "O", "O", "O", "O", "O", "O", "O", "O", "O", "O", "O", "O", "O", "O", "O", "O", "O", "O", "Rh", "Rh", "Rh", "Rh", "Rh", "Rh", "Rh", "Rh", "Rh", "Rh", "Rh", "Rh", "Rh", "Rh", "Rh", "Rh", "Rh", "Rh", "Rh", "Rh", "Rh", "Rh", "Rh", "Rh", "Rh", "Rh", "Rh", "Rh", "Rh", "Rh", "Rh", "Rh", "Rh", "Rh", "Rh", "Rh", "Rh", "Rh", "Rh", "Rh", "Rh", "Rh", "Rh", "Rh", "Rh", "Rh", "Rh", "Rh", "Rh", "Rh", "Rh", "Rh", "Rh", "Rh", "Rh", "Rh", "Rh", "Rh", "Rh", "Rh", "Rh", "Rh", "Rh", "Rh"], "positions_angstrom": [[-1.841, 6.566, 5.501], [-7.631, 6.566, 5.501], [3.948, 6.566, 5.501], [-2.501, 9.847, 5.5], [-8.291, 9.847, 5.5], [-2.501, 3.282, 5.5], [-4.249, 9.849, 6.745], [1.54, 3.284, 6.745], [-4.249, 3.284, 6.745], [-5.882, 6.565, 6.744], [5.697, 6.565, 6.744], [-0.093, 6.565, 6.744], [-2.889, 6.565, 6.591], [-8.678, 6.565, 6.591], [2.901, 6.565, 6.591], [-3.914, 11.962, 6.571], [1.876, 5.397, 6.571], [-3.914, 5.397, 6.571], [-1.454, 9.848, 6.59], [-7.244, 9.848, 6.59], [-1.454, 3.283, 6.59], [-3.911, 7.734, 6.576], [-9.701, 7.734, 6.576], [1.878, 7.734, 6.576], [-0.43, 8.68, 6.573], [-6.219, 8.68, 6.573], [-0.43, 2.115, 6.573], [-6.22, 4.452, 6.573], [-6.22, 11.017, 6.573], [-0.43, 4.452, 6.573], [-1.984, 6.563, 7.872], [-7.774, 6.563, 7.872], [3.805, 6.563, 7.872], [-2.358, 9.849, 7.872], [-8.148, 9.849, 7.872], [-2.358, 3.284, 7.872], [-5.323, 6.564, 8.785], [-11.112, 6.564, 8.785], [0.467, 6.564, 8.785], [-4.81, 9.848, 8.785], [0.98, 3.283, 8.785], [-4.81, 3.283, 8.785], [-1.448, 6.565, 9.972], [-7.237, 6.565, 9.972], [4.342, 6.565, 9.972], [-2.895, 9.848, 9.972], [2.895, 3.282, 9.972], [-2.895, 3.282, 9.972], [-5.79, 9.848, 9.972], [-0.0, 3.282, 9.972], [-5.79, 3.282, 9.972], [-4.342, 6.565, 9.972], [-10.132, 6.565, 9.972], [1.447, 6.565, 9.972], [-6.765, 4.47, 9.972], [-6.765, 11.035, 9.972], [-0.975, 4.47, 9.972], [-9.157, 5.378, 9.972], [2.422, 5.378, 9.972], [-3.367, 5.378, 9.972], [-0.975, 8.66, 9.972], [-6.765, 8.66, 9.972], [-0.975, 2.095, 9.972], [-3.367, 7.752, 9.972], [-9.157, 7.752, 9.972], [2.422, 7.752, 9.972], [-4.82, 9.843, 11.167], [0.98, 3.279, 11.16], [-4.814, 3.277, 11.162], [-5.321, 6.571, 11.161], [-11.109, 6.57, 11.162], [0.477, 6.569, 11.166], [-2.393, 9.83, 12.036], [-8.197, 9.838, 12.085], [-2.399, 3.268, 12.037], [-1.95, 6.588, 12.028], [-7.729, 6.583, 12.055], [3.847, 6.576, 12.068], [-4.329, 9.85, 13.27], [1.469, 3.291, 13.273], [-4.316, 3.295, 13.252], [-5.819, 6.556, 13.258], [5.771, 6.566, 13.277], [-0.018, 6.565, 13.266], [-2.912, 6.566, 13.225], [-8.694, 6.548, 13.256], [2.9, 6.58, 13.282], [-1.44, 9.844, 13.242], [-7.249, 9.848, 13.301], [-1.434, 3.302, 13.235], [-3.898, 7.746, 13.283], [-9.664, 7.742, 13.304], [1.913, 7.762, 13.317], [-0.452, 8.665, 13.299], [-6.269, 8.659, 13.335], [-0.456, 2.114, 13.284], [-3.9, 11.942, 13.236], [1.912, 5.398, 13.296], [-3.898, 5.388, 13.225], [-6.242, 4.457, 13.246], [-6.256, 11.025, 13.298], [-0.442, 4.475, 13.223], [-1.876, 6.542, 14.352], [-7.672, 6.483, 14.402], [3.929, 6.569, 14.424], [-2.477, 9.859, 14.368], [-8.271, 9.889, 14.456], [-2.464, 3.352, 14.37], [6.778, 12.196, 16.415], [5.75, 9.747, 16.409], [4.638, 7.295, 16.378], [9.315, 11.344, 16.435], [4.276, 13.015, 16.401], [3.162, 10.52, 16.4], [2.046, 8.056, 16.466], [1.659, 13.788, 16.435], [0.624, 11.346, 16.422], [-0.417, 8.905, 16.453], [-0.796, 14.66, 16.465], [-1.923, 12.186, 16.402], [2.753, 16.241, 16.387], [8.2, 8.841, 16.402], [-4.484, 12.968, 16.402], [0.276, 17.084, 16.414], [8.584, 12.973, 18.287], [7.494, 10.53, 18.282], [6.412, 8.066, 18.235], [5.335, 5.605, 18.278], [6.042, 13.802, 18.295], [4.959, 11.347, 18.274], [3.878, 8.88, 18.286], [3.526, 14.638, 18.283], [2.44, 12.156, 18.266], [1.345, 9.713, 18.304], [1.014, 15.471, 18.278], [-0.083, 12.995, 18.301], [-1.179, 10.557, 18.266], [-1.537, 16.285, 18.303], [-2.627, 13.82, 18.297], [-3.702, 11.364, 18.274], [6.78, 12.173, 20.194], [5.694, 9.711, 20.194], [4.608, 7.249, 20.194], [9.313, 11.352, 20.194], [4.247, 12.994, 20.194], [3.161, 10.532, 20.194], [2.075, 8.07, 20.194], [1.714, 13.814, 20.194], [0.628, 11.352, 20.194], [-0.458, 8.89, 20.194], [-0.819, 14.635, 20.194], [-1.905, 12.173, 20.194], [2.799, 16.276, 20.194], [8.227, 8.89, 20.194], [-4.438, 12.994, 20.194], [0.266, 17.097, 20.194], [8.589, 12.994, 22.088], [7.503, 10.532, 22.088], [6.418, 8.07, 22.088], [5.332, 5.608, 22.088], [6.056, 13.814, 22.088], [4.97, 11.352, 22.088], [3.885, 8.89, 22.088], [3.523, 14.635, 22.088], [2.437, 12.173, 22.088], [1.352, 9.711, 22.088], [0.99, 15.455, 22.088], [-0.096, 12.994, 22.088], [-1.181, 10.532, 22.088], [-1.543, 16.276, 22.088], [-2.629, 13.814, 22.088], [-3.714, 11.352, 22.088]]}, "run_times": ["search of a film's placings with PET-MAD (172 atoms): 174 s on 16 vCPUs (AMD EPYC).", "r²SCAN+rVV10 relaxation of a slab, 5 runs (64 to 172 atoms): 41 to 337 s each on 16 vCPUs (AMD EPYC, Intel Xeon).", "r²SCAN+rVV10 levels of a slab (172 atoms): 99 s on 16 vCPUs (AMD EPYC)."]}